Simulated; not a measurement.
{"formula": "Nb2O5", "space_group": "C2/c", "property": "point defect", "of": {"defect": "Ti on Nb's site"}, "method": {"name": "DD-RSH-CAM supercell at one k-point, with the atoms relaxed from where r²SCAN left them after a search in PBEsol, and corrected for its size, with r²SCAN's changes of energy in a larger supercell of 168 atoms", "program": "Our DFT code for the hybrid's energies, with VASP 6.6.1 for the search and the defect's orbitals, our DFT code for the band gap and the permittivities, and pydefect 0.10.1 for the correction", "known_error": "Four deep acceptors' levels were 0.4 to 1.2 eV deeper than measured; those tests had no larger supercell and no relaxation in the hybrid. Those checks against measurement, and any on this hybrid's levels in the notes, took its energies from VASP, and weren't repeated with our DFT code's, which are used here."}, "notes": ["Charges from +3 to −1 were calculated, in a supercell of 70 atoms whose images lie 9.7 Å apart. There, at one mean-value k-point, away from Γ, VASP relaxed 51 defect structures with PBEsol, and then, with r²SCAN, the best at each charge that the defect held. A relaxation stops, often at its first step in the second functional, once it is predicted to gain under 4 meV more in the first or 8 meV in the second, and that gain is counted. One that runs out of steps may have up to 50 meV left. The size correction (after Kumagai and Oba) uses a static permittivity of 17 to 58 by axis.", "Where Ti has a partly filled d or f shell, its levels are less sure, since its starting structures and spins are r²SCAN's, and a hybrid too can misplace such a shell.", "This Ti has no valence electron left to give once the defect's charge is −1, so at +3 the further holes are on the host's atoms, some of which may have formed a new bond. Only the nearest neighbours are listed, so longer bonds may be left out.", "The remaining notes are on the crystal's structure and ground state.", "In a wide-gap oxide of Ti, V, Nb, Ta, Mo or W, the gap in r²SCAN is typically 0 to 15% below the measured edge of absorption, by our tests."], "values": {"host_band_gap_eV": 5.0, "stable_charges": [3, 2, -1], "transition_levels": [{"charges": "+3/+2", "above_valence_band_eV": 1.4, "below_conduction_band_eV": 3.6}, {"charges": "+2/-1", "above_valence_band_eV": 1.93, "below_conduction_band_eV": 3.07}]}, "structure": {"cell": {"a": 12.795, "b": 4.893, "c": 5.579, "beta": 104.56}, "sites": [["Nb", "8f", 0.1403, 0.2423, 0.251], ["O", "4e", 0, 0.1058, 0.25], ["O", "8f", 0.1099, 0.4453, 0.9733], ["O", "8f", 0.2055, 0.07, 0.6281]], "relaxed_in": "r²SCAN", "starting_structure": "a measured one from the Crystallography Open Database"}, "ground_state": {"method": "r²SCAN", "program": "our DFT code", "energy_above_hull_meV_per_atom": 0, "magnetic_order": "none"}, "notes_on_the_results": {"notes": ["VASP then relaxed the perfect cell and five of the defect's structures in DD-RSH-CAM, on the same lattice. The perfect cell's atoms moved by up to 0.15 Å, which gained 1.91 eV, and the defect's structures were given the same moves beforehand. The valence-band top is the perfect cell's highest level, moved by r²SCAN's step from its k-point to the true top. The gap of 5.00 eV is DD-RSH-CAM's by our DFT code on r²SCAN's structure, plus the 0.14 eV by which relaxing widened it at the cell's k-point. DD-RSH-CAM's share of exact exchange falls from 100% at short range to 18% at long range, which is the inverse of the crystal's electronic permittivity, and is half way between at 0.3 Å. Where a band edge is made of d levels whose shell isn't full, DD-RSH-CAM's gap can be far too wide: by 1 to 3 eV in the monoxides from MnO to NiO (Liu et al., 2020, J. Phys.: Condens. Matter 32, 015502). In our tests it is 0.7 eV too wide in TiO₂, whose shell is empty, and in LiCoO₂, whose cobalt has no moment, it is 6.5 eV where HSE06 gives 4.2. Our DFT code then relaxed each of VASP's DD-RSH-CAM supercells further, with its own PAW files, starting from VASP's spins, and sought no other spin. The hybrid's structures, energies and forces, the potentials for its size corrections and the perfect cell's moves, gain and levels are all our DFT code's. VASP's runs give only the shapes and heights of the defect's orbitals, which decide whether a state counts, and the atoms' shares of the spin.", "With r²SCAN, VASP also relaxed the states that are stable or nearly so in a larger supercell, of 168 atoms whose images lie 12.8 Å apart, and corrected them likewise. That changed their energies by +0.13 eV at +3, +0.10 eV at +2, +0.03 eV at +1, 0.00 eV at 0 and +0.03 eV at −1. DD-RSH-CAM wasn't run in that cell, and its energies at those charges are given the same changes.", "As the Fermi level rises through the gap, the defect's charge goes from +3 to +2, then −1. (+3/+2) lies 1.40 eV above the valence-band top and 3.60 eV below the conduction-band bottom. (+2/−1) lies 1.93 eV above the valence-band top and 3.07 eV below the conduction-band bottom. It takes more than one electron at once (negative U), and there the charge +1 lies 0.28 eV higher and 0 lies 0.20 eV higher.", "Counting from the valence-band top, the study from r²SCAN's energies, in HSE06's gap of 4.1 eV, has (+3/+2) at 1.05 eV; (+2/−1) at 1.12 eV. That puts (+3/+2) 3.02 eV and (+2/−1) 2.95 eV below HSE06's conduction-band bottom. That study's figures are by VASP.", "At a charge of −1, it has 5 O at 1.73 to 2.10 Å, where Nb had 5 O at 1.75 to 2.13 Å. At a charge of +2, with one unpaired electron and 91% of the atoms' spin on two O, it has 6 O at 1.83 to 2.12 Å, where Nb had 5 O at 1.75 to 2.13 Å, and lies 0.5 Å off the site, and one O atom has moved 1.4 Å off its site. At a charge of +3, it has 5 O at 1.77 to 2.04 Å, where Nb had 5 O at 1.75 to 2.13 Å, and lies 0.5 Å off the site, and one O atom has moved 1.8 Å off its site.", "At a charge of +1 it can rearrange, but the best such structure that was found misses being stable by 0.28 eV where it comes nearest: it has 5 O at 1.77 to 2.07 Å, where Nb had 5 O at 1.75 to 2.13 Å.", "The following capture's numbers are only for information, and aren't settled, since one of its two states isn't counted as stable. At a charge of 0 the defect can capture an electron from the conduction-band bottom, which frees 3.27 eV. The atoms then move, and give 1.56 eV to phonons, so the emission peaks at 1.71 eV. Of that relaxation, 0.34 eV is the correction for the cell's size, mostly for the ions' polarisation beyond it. The motion and its forces are only those within the cell. By the forces that set off that motion, the phonons' mean energy is 56 meV, and so the Huang–Rhys factor is 28. That makes the band 0.69 eV wide at half its height in the cold, and 0.78 eV at 300 K. The two states' parabolas cross 0.47 eV up, which is the classical barrier to capture without light. Any error in DD-RSH-CAM's gap passes into these energies. This capture is at the level (0/−1), 1.74 eV above the valence-band top and 3.27 eV below the conduction-band bottom. That isn't among the levels above, since the state at a charge of 0 misses being stable by 0.20 eV where it comes nearest. In that state, with one unpaired electron and 76% of the atoms' spin on one O, it has 4 O at 1.73 to 2.08 Å, where Nb had 5 O at 1.75 to 2.13 Å, and lies 0.3 Å off the site."]}, "run_times": {"this_property": ["Our DFT code, r²SCAN DFPT permittivity and Born charges with their ground state (14 atoms, 60 k-points, 60-point k-mesh for the density and further k-points of its own for the field's response): 11 s on 16 vCPUs (AMD EPYC).", "Our DFT code, RPA@r²SCAN dielectric matrix at one q-point with its ground state (14 atoms, 6 k-points, 705 empty bands, 150 eV screening cutoff): 11 s on 16 vCPUs (AMD EPYC).", "Our DFT code, DD-RSH-CAM single point (14 atoms, 36 k-points): 30 s on 16 vCPUs (AMD EPYC).", "Our DFT code, DD-RSH-CAM's screened stand-in single point with band energies (14 atoms, 36 k-points, bands at 7 k-points): 64 s on 16 vCPUs (AMD EPYC).", "Our DFT code, r²SCAN single point (14 atoms, 60 k-points): 4 s on 4 vCPUs (AMD EPYC).", "Our DFT code, HSE06 single point with band energies (14 atoms, 36 k-points, bands at 7 k-points): 54 s on 16 vCPUs (AMD EPYC).", "Our DFT code, r²SCAN single point with band energies (14 atoms, 120 k-points, bands at 4 k-points): 5 s on 4 vCPUs (AMD EPYC).", "Our DFT code, r²SCAN DFPT Γ-point phonons, permittivity and Born charges with their ground state (14 atoms, 60 k-points, 60-point k-mesh for the density and further k-points of its own for the field's response): 16 s on 16 vCPUs (AMD EPYC).", "pydefect, finite-size charge corrections, 60 runs: 2 to 6 s each on 4 vCPUs, summing to 2.2 min.", "pydefect, finite-size charge corrections, 5 runs: 3 to 4 s each on 16 vCPUs (AMD EPYC), summing to 18 s.", "Our DFT code, DD-RSH-CAM single point of a supercell, 2 runs (70 atoms, 1 k-point): 2.0 to 2.2 min each on 16 vCPUs (Intel Xeon).", "Our DFT code, DD-RSH-CAM further relaxation of a supercell's atoms, 6 runs (70 atoms, 1 k-point): from 2.9 min (4 steps) to 9.3 min (spin-polarised, 5 steps) on 16 vCPUs (Intel Xeon), summing to 35 min.", "Its runs, timed or not, include those on the perfect crystal, and the semilocal search for the defect's structures."]}}